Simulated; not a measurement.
{"formula": "RaAc2MnS5", "space_group": "I4/mcm", "property": "refractive index and optical absorption", "method": {"name": "r²SCAN+rVV10 by independent particles, moved to HSE06's gap, without excitons, local fields, phonons or spin–orbit coupling", "program": "dft", "known_error": "We have no test on magnets, and in our tests on 54 other crystals with direct gaps over 1.2 eV, it missed the refractive index measured below the gap by 3% on average."}, "notes": ["In a magnet one shift for all transitions is crude, and those within an ion's own shell, which colour many such crystals, are missing.", "The onsets share the error of HSE06's gap. In our tests on eight chalcogenides of divalent manganese, HSE06 missed the measured gap by 0.3 eV on average, and was about 1 eV too narrow in the one oxide.", "Coordinates of k are in the reciprocal axes of the conventional cell.", "The remaining notes are on the crystal's structure and ground state.", "Nearly all the compounds of Ra from which the hull is built are copies of like elements' compounds, so a missing competing phase is likelier than usual.", "Without a U, the gap in r²SCAN+rVV10 of a compound with moments on an open d shell can be several times too narrow.", "r²SCAN+rVV10 can choose the wrong magnetic order, or give one to a crystal that really has none."], "values": {"refractive_index_at_long_wavelengths": 2.4, "electronic_permittivity": 5.74, "refractive_index_at_589_nm": 2.53, "refractive_index_at_589_nm_by_polarisation": {"across c": 2.51, "along c": 2.55}, "birefringence_at_long_wavelengths": 0.02, "birefringence_at_589_nm": 0.034, "abbe_number": 13, "onset_of_direct_absorption_at_1_per_μm_eV": 2.96, "onset_above_band_gap_eV": 0.32, "onset_of_direct_absorption_at_10_per_μm_eV": 3.61, "direct_absorption_at_589_nm_per_μm": 0, "efficiency_of_an_ideal_solar_cell_0.5_μm_thick_by_direct_absorption_percent": 4.6}, "structure": {"cell": {"a": 8.242, "c": 13.944}, "sites": [["Ra", "4a", 0, 0, 0.25], ["Mn", "4b", 0, 0.5, 0.25], ["Ac", "8h", 0.1625, 0.6625, 0], ["S", "4c", 0, 0, 0], ["S", "16l", 0.1494, 0.6494, 0.3627]], "relaxed_in": "r²SCAN+rVV10", "starting_structure": "a guess, made by putting other elements into another crystal's structure, with its cell estimated from like compounds, by learned potentials and a fit to DFT's volumes"}, "ground_state": {"method": "r²SCAN+rVV10", "program": "dft", "energy_above_hull_meV_per_atom": 0, "magnetic_order": "antiferromagnetic"}, "notes_on_the_results": {"notes": ["Every transition is moved up by 0.68 eV, which makes the least direct gap 2.87 eV, as in HSE06. The band gap in HSE06 is 2.64 eV, and without phonons nothing is absorbed between the two.", "The transition across r²SCAN+rVV10's least direct gap, at the zone-boundary point k = (0.5, 0.5, 0), is weak: its Kane energy 2|p|²/m is 0.05 eV, as a mean over polarisations (0.07 across c and 0.00 along c). The first transition at that point whose mean Kane energy is 1 eV or more lies 1.44 eV higher.", "Some polarisation reaches 1 per μm at 2.93 eV, and at 3.03 eV all of them do, a spread of 0.11 eV. By axis, it is first reached at 2.93 eV across c and 3.03 eV along c.", "Up to 10 eV, the mean ε₂, smoothed by 0.1 eV, has peaks of 0.84 at 3.2 eV, 5.8 at 4.7 eV and 9.2 at 7.6 eV.", "Sunlight (AM1.5G) offers 4.6 mA/cm² above the band gap of 2.64 eV, of which a film 500 nm thick on a mirror, with no reflection at its front, absorbs 2.2 by direct transitions. With only the radiative loss of a perfect absorber with that gap, a film's efficiency would be 4.6%."]}, "run_times": {"this_property": ["HSE06 single point with band energies (18 atoms, 2×2×2 k-mesh, bands at 2 k-points, spin-polarised): 66 s on 32 vCPUs (Intel Xeon).", "r²SCAN+rVV10 single point with independent-particle optics, 2 runs (18 atoms, 5×5×5 k-mesh, spin-polarised): 2.7 min (1 k-point for the optics, 101 empty bands) and 19 min (154 empty bands, k·p interpolation between the k-points) on 16 vCPUs (Intel Xeon).", "Together these used 6.5 vCPU-hours."]}}